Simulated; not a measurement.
{"formula": "FeRh2Pd", "space_group": "R-3m", "property": "magnetocrystalline anisotropy and orbital moments", "method": {"name": "r²SCAN with spin–orbit coupling, in the projected form, by second variation, summed by tetrahedra", "program": "dft", "known_error": "On 20 ferromagnetic metals in our tests, given their measured structures and orders, it had the measured easy direction for 16 and the anisotropy constant within a factor of two for 10, but another order can reverse its sign. r²SCAN has no unique form for spins that can tilt. On 60 random magnets with small cells, in the DFT code but with smearing, older PAW data and coarser k-meshes, the spin–orbit part in its multicollinear form, which we trust less, differed from the projected form's by a median of 21%, and had the other sign for 6. In the projected form, second variation came within 10% of self-consistent runs for 56 of the 58 of those that had both."}, "notes": ["The anisotropy field is 2K/M, the magnetic hardness is √(K/μ₀M²), and the bound on the energy product is for a coercivity as large as that field.", "The anisotropy is for 0 K, and includes the dipolar energy. We haven't tested the orbital moments against measurements.", "The remaining notes are on the crystal's structure and ground state.", "r²SCAN puts the magnetic metals Cr, Fe and Co too low in energy beside many of their compounds, so one that has been made can seem unstable, most of all where that element is among its competing phases.", "r²SCAN can give a metal moments that are too large, or that the real one lacks, and can choose the wrong order."], "structure": {"cell": {"a": 2.721, "c": 25.948}, "sites": [["Fe", "3a", 0, 0, 0], ["Rh", "6c", 0, 0, 0.2557], ["Pd", "3b", 0, 0, 0.5]], "relaxed_in": "r²SCAN", "starting_structure": "a calculated one from the Alexandria database"}, "values": {"anisotropy_constant_MJ_per_m3": 0.89, "anisotropy_energy_meV_per_magnetic_atom": 0.31, "easy_axis": "c", "direction_is_clear_of_the_k_point_error": true, "anisotropy_field_T": 2.5, "magnetic_hardness_parameter": 1.2, "bound_on_the_energy_product_kJ_per_m3": 155, "spin_magnetisation_T": 0.88, "orbital_moments_μB": {"spins along c": {"Fe": 0.06, "Rh": 0.022, "Pd": 0.01}, "spins along a": {"Fe": 0.062, "Rh": 0.029, "Pd": -0.002}}}, "ground_state": {"method": "r²SCAN", "program": "dft", "energy_above_hull_meV_per_atom": 111, "magnetic_order": "ferromagnetic"}, "notes_on_the_results": {"notes": ["Spin–orbit coupling is added to the collinear state by second variation. In r²SCAN the spin moments within atomic spheres are Fe 3.25, Rh 0.49, Pd 0.06 μB. The magnetic atoms are taken to be those of Fe.", "The easy axis is c. Spins at right angles to it, along a, cost 0.309 meV per magnetic atom more, so K = 0.89 MJ/m³, to within about 0.11 from the k-points and how they are summed.", "In meV per magnetic atom, the energy along a less that along c is made of +0.395 from spin–orbit coupling in second variation with smearing, +0.049 from removing the smearing and −0.135 from the dipolar fields between the atoms (without a sample's shape). Half the change in each element's spin–orbit energy is Fe −0.364, Rh +0.800, Pd −0.011. That splits what two elements cause together equally between them, and would add up to the first part if second order were exact.", "Orbital moments are means over a site's atoms, projected on orthogonalised (Löwdin) atomic orbitals, in second variation, and positive where parallel to the atom's spin.", "The dipolar part is summed over the spin density of the run without spin–orbit coupling. It leaves out each atom's field on itself, taking an atom to be all the points that lie nearest to it.", "In its projected form, r²SCAN sees the spin density only along the direction that is being tested, so a tilt of the spins away from that direction has no exchange field.", "The finest k-mesh has 21,168 points. The directions' energies are summed on it by tetrahedra, which have no smearing but converge more slowly with the k-mesh. The density, the spin and orbital moments and the elements' shares have a Gaussian smearing of 0.1 eV. The PAW data and the cutoff, of 561 eV, are the defaults of the DFT code."]}, "run_times": {"this_property": ["r²SCAN single point (4 atoms, 784 k-points, spin-polarised): 11 s on 4 vCPUs (Intel Xeon).", "NumPy and SciPy, dipolar sum over the spin density: 1 s on 4 vCPUs (Intel Xeon).", "r²SCAN single point with force-theorem magnetic anisotropy, continued from the converged state, 2 runs (4 atoms, 784 k-points, spin-polarised): 75 s (6,272-point k-mesh for the non-self-consistent bands) and 2.5 min (21,168-point k-mesh for the non-self-consistent bands) on 4 vCPUs (Intel Xeon).", "Together these used 16 vCPU-minutes."]}}